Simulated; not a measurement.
{"formula": "BaAg3F6", "space_group": "Cmmm", "property": "magnetic ordering temperature, exchange couplings and magnons", "method": {"name": "r²SCAN fit to collinear orders' energies, with a classical Monte Carlo", "program": "The DFT code and UppASD 6.0.2", "known_error": "Our tests had too few crystals with such spins to give its error."}, "notes": ["The couplings are from the energies of collinear orders, with the relaxed crystal held. 16 runs were made, in cells of up to 40 atoms. The k-meshes have 24 to 60 points.", "The magnons are from linear spin-wave theory without anisotropy.", "The Curie–Weiss temperature is much rougher than an ordering temperature, and can have the wrong sign where couplings compete.", "A coupling's neighbours are the number of such pairs that an atom of its first site has, on average.", "With the same couplings, quantum spins S would have mean-field and Curie–Weiss temperatures (S + 1)/S times as large as these classical ones.", "An element's sites are numbered as they come in the structure.", "The remaining notes are on the crystal's structure and ground state.", "r²SCAN can choose the wrong magnetic order, or give one to a crystal that really has none."], "caution": "The crystal's structure or ground state is in some doubt; see the notes after the results.", "structure": {"cell": {"a": 7.766, "b": 11.432, "c": 4.081}, "sites": [["Ag", "2a", 0, 0, 0], ["Ag", "4f", 0.25, 0.25, 0.5], ["Ba", "2b", 0.5, 0, 0], ["F", "4j", 0, 0.3591, 0.5], ["F", "8p", 0.1991, 0.1242, 0]], "relaxed_in": "r²SCAN", "starting_structure": "a calculated one from the Alexandria database"}, "values": {"neel_temperature_K": 15, "mean_field_temperature_K": 20, "curie_weiss_temperature_K": -0.66, "model_keeps_the_order": true, "magnon_bandwidth_meV": 16, "fastest_magnon_speed_km_per_s": 5.7, "slowest_magnon_speed_km_per_s": 2.8, "mean_spins_with_what_they_induce_μB": {"Ag1": 1.0}, "chief_couplings": [{"pair": "Ag1–Ag1", "distance_Å": 4.08, "neighbours": 2, "spins": "opposed", "J_meV": -0.67}, {"pair": "Ag1–Ag1", "distance_Å": 6.91, "neighbours": 4, "spins": "parallel", "J_meV": 0.67}, {"pair": "Ag1–Ag1", "distance_Å": 8.03, "neighbours": 8, "spins": "opposed", "J_meV": -0.17}, {"pair": "Ag1–Ag1", "distance_Å": 8.16, "neighbours": 2, "spins": "parallel", "J_meV": -0.09}]}, "ground_state": {"method": "r²SCAN", "program": "dft", "energy_above_hull_meV_per_atom": 57, "magnetic_order": "antiferromagnetic"}, "notes_on_the_results": {"notes": ["They are fitted to E = −Σ J e·e over pairs of unit vectors, so a positive J favours parallel spins. There are 5 couplings, out to 8.2 Å, which take in those of longer bonds. Of the couplings, 1 is too small to tell from none, and taken as none. The fit misses the energies by 0.07 meV per spin, where those energies span 4.0 meV per spin. So large a misfit could hide weak couplings that matter, so the results are rough. Divalent silver is like divalent copper, for which KCuF₃ came out over four times too warm, and it has hardly been tested here.", "All of one atom's couplings add up to: Ag1 +5.17 meV. In such a sum each counts as positive where it favours this order. In the model, parallel spins lie 2.7 meV per spin above this order, with the structure held.", "In the model this order is stable against every small turn, so no spiral, canting or other order lies lower.", "The remaining notes are on the crystal's structure and ground state.", "Without a U, the gap in r²SCAN of a compound with moments on an open d shell can be several times too narrow."]}, "run_times": {"this_property": ["r²SCAN single point, 6 runs (20 atoms, 48 k-points, spin-polarised): 23 to 32 s each on 4 vCPUs (AMD EPYC), summing to 2.9 min.", "r²SCAN single point, 10 runs (spin-polarised): from 11 s (20 atoms, 60 k-points) to 37 s (40 atoms, 30 k-points) on 16 vCPUs (AMD EPYC), summing to 3.2 min.", "UppASD, classical Heisenberg Monte Carlo temperature scan with the model's ground state and spin waves (2 spins and 16 couplings per cell, supercells of some thousands of spins): 27 s on 16 vCPUs (AMD EPYC).", "Together these used 70 vCPU-minutes."]}}